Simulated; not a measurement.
{"formula": "La2ScPd4Sb3", "space_group": "P-4m2", "property": "Mössbauer parameters", "of": {"nucleus": "121Sb"}, "method": {"name": "r²SCAN", "program": "dft", "known_error": "In our tests its isomer shifts missed 16 measured ones by 0.5 mm/s on average, and its quadrupole couplings missed 83 measured ones of various elements, three of them Sb's, by 10% in the median."}, "notes": ["The parameters are for atoms at rest. Velocities are for the γ ray of 37.13 keV. The coupling is eQVzz, for the ground level's tabulated quadrupole moment Q of −543 mb (Stone, IAEA, INDC(NDS)-0833, 2021). A site's number counts its element's sites in the structure's order.", "The isomer shift is against InSb, from the density at the nucleus by a straight line that is fitted to the measured shifts of 16 sites. In our tests that line put InSb itself at +0.47 mm/s, and not at zero. How well it ranks similar crystals hasn't been tested.", "Spin–orbit coupling is left out, which can move the gradients at and beside Sb. In our tests it moved some heavy elements' by next to nothing, and Bi's in Bi₂Se₃ by over half."], "structure": {"cell": {"a": 4.471, "c": 11.355}, "sites": [["La", "2g", 0, 0.5, 0.2741], ["Sc", "1a", 0, 0, 0], ["Pd", "1c", 0.5, 0.5, 0.5], ["Pd", "1d", 0, 0, 0.5], ["Pd", "2g", 0, 0.5, 0.8639], ["Sb", "1b", 0.5, 0.5, 0], ["Sb", "2g", 0, 0.5, 0.6331]], "relaxed_in": "r²SCAN", "starting_structure": "a calculated one from the Alexandria database"}, "values": {"sites": {"Sb1": {"isomer_shift_mm_per_s": 2.19, "quadrupole_coupling_mm_per_s": -1.44, "Vzz_1e21_V_per_m2": 3.29, "asymmetry": 0, "Vzz_axis": "along c"}, "Sb2": {"isomer_shift_mm_per_s": 1.94, "quadrupole_coupling_mm_per_s": -2.56, "Vzz_1e21_V_per_m2": 5.84, "asymmetry": 0.78, "Vzz_axis": "along c (towards a neighbouring Pd)"}}, "mean_isomer_shift_mm_per_s": 2.02}, "ground_state": {"method": "r²SCAN", "program": "dft", "energy_above_hull_meV_per_atom": 113, "magnetic_order": "none"}, "notes_on_the_results": {"notes": ["By Löwdin's projections, Sb1's valence shell holds 1.55 s and 3.86 p electrons, of which the p orbital along the axis of Vzz holds 1.26 electrons, and the two across it 1.30 each on average; Sb2's valence shell holds 1.50 s and 3.65 p electrons, of which the p orbital along the axis of Vzz holds 1.19 electrons, and the two across it 1.23 each on average. These counts move charge from anions to cations, so they compare only between sites with like neighbours, and to about 0.03 electron. In our tests an imbalance of under 0.2 electron followed the gradient poorly. In a few test crystals an s electron was worth about −19 mm/s of shift, and a p electron +1."]}, "run_times": {"this_property": ["r²SCAN single point with electric field gradients (10 atoms, 1,620 k-points): 22 s on 16 vCPUs (AMD EPYC).", "r²SCAN single point with electric field gradients (10 atoms, 784 k-points): 91 s on 4 vCPUs (Intel Xeon).", "r²SCAN single point (10 atoms, 384 k-points): 99 s on 4 vCPUs (Intel Xeon).", "Together these used 19 vCPU-minutes."]}}